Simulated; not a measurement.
{"formula": "MoS2", "space_group": "P6_3/mmc", "property": "point defect", "of": {"defect": "Na on Mo's site"}, "method": {"name": "DD-RSH-CAM supercell at one k-point, with the atoms relaxed from where r²SCAN+rVV10 left them after a search in PBEsol, and corrected for its size, with r²SCAN+rVV10's changes of energy in a larger supercell of 114 atoms", "program": "VASP 6.6.1, with our DFT code for the band gap and the permittivities, and pydefect 0.10.1 for the correction", "known_error": "This sort of defect wasn't checked systematically, but donors' levels deeper than 0.1 eV were 0.4 eV from measured ones on average, and anion vacancies' 0.2 eV; those tests had no larger supercell and no relaxation in the hybrid. This method failed a later check on impurities of many sorts, though it would have passed without the cases in Ge. It missed 6 of 24 measured levels, and we allowed at most a fifth. With each missed one put at a band edge, it was off by 19% of the gap on average, and a guess of mid-gap by 28%. That leaves out 82 more, which it hadn't settled or hadn't been run for. Of the 17 in hosts other than Ge it missed 3, and was off by 14%, against that guess's 25%."}, "notes": ["Charges from +1 to −3 were calculated, in a supercell of 54 atoms whose images lie 9.5 Å apart. There, at one mean-value k-point, away from Γ, VASP relaxed 19 defect structures with PBEsol, and then, with r²SCAN+rVV10, the best at each charge that the defect held. A relaxation stops, often at its first step in the second functional, once it is predicted to gain under 4 meV more in the first or 8 meV in the second, and that gain is counted. One that runs out of steps may have up to 50 meV left. The size correction (after Kumagai and Oba) uses a static permittivity of 5.8 to 14.8 by axis.", "Each charge's spin was chosen at a k-point that splits degenerate levels, and in PBEsol unless another came close there, so a higher one may be the true one. Only the nearest neighbours are listed, so longer bonds may be left out."], "caution": "Some of these results are doubtful; see the notes after them.", "values": {"host_band_gap_eV": 1.47, "stable_charges": [0, -1, -2], "transition_levels": [{"charges": "0/-1", "above_valence_band_eV": 0.16, "below_conduction_band_eV": 1.31}, {"charges": "-1/-2", "above_valence_band_eV": 0.96, "below_conduction_band_eV": 0.51}], "capture_of_a_carrier": {"charge_before": -2, "captures": "hole", "zero_phonon_line_eV": 0.96, "relaxation_energy_eV": 0.04, "mean_phonon_energy_meV": null, "huang_rhys_factor": null, "classical_barrier_to_nonradiative_capture_eV": null, "emission_peak_if_radiative_eV": 0.92, "emission_width_at_300_K_eV": 0.11}}, "structure": {"cell": {"a": 3.173, "c": 12.435}, "sites": [["Mo", "2c", "1/3", "2/3", 0.25], ["S", "4f", "1/3", "2/3", 0.6249]], "relaxed_in": "r²SCAN+rVV10", "starting_structure": "a measured one from the Crystallography Open Database"}, "ground_state": {"method": "r²SCAN+rVV10", "program": "our DFT code", "energy_above_hull_meV_per_atom": 0, "magnetic_order": "none"}, "notes_on_the_results": {"notes": ["VASP then relaxed the perfect cell and five of the defect's structures in DD-RSH-CAM, on the same lattice but without dispersion forces. The perfect cell's atoms moved by up to 0.02 Å, which gained 0.23 eV, and the defect's structures were given the same moves beforehand. The valence-band top is the perfect cell's highest level, moved by r²SCAN's step from its k-point to the true top. The gap of 1.47 eV is DD-RSH-CAM's by our DFT code on r²SCAN's structure, less the 0.01 eV by which relaxing narrowed it at the cell's k-point. DD-RSH-CAM's share of exact exchange falls from 100% at short range to 8% at long range, which is the inverse of the crystal's electronic permittivity, and is half way between at 0.3 Å. Where a band edge is made of d levels whose shell isn't full, DD-RSH-CAM's gap can be far too wide: by 1 to 3 eV in the monoxides from MnO to NiO (Liu et al., 2020, J. Phys.: Condens. Matter 32, 015502). In our tests it is 0.7 eV too wide in TiO₂, whose shell is empty, and in LiCoO₂, whose cobalt has no moment, it is 6.5 eV where HSE06 gives 4.2.", "With r²SCAN+rVV10, VASP also relaxed the states that are stable or nearly so in a larger supercell, of 114 atoms whose images lie 13.8 Å apart, and corrected them likewise. That changed their energies by −0.09 eV at +1, −0.19 eV at 0, −0.26 eV at −1, −0.29 eV at −2 and −0.31 eV at −3. DD-RSH-CAM wasn't run in that cell, and its energies at those charges are given the same changes.", "As the Fermi level rises through the gap, the defect's charge goes from 0 to −1, then −2. (0/−1) lies 0.16 eV above the valence-band top and 1.31 eV below the conduction-band bottom. (−1/−2) lies 0.96 eV above the valence-band top and 0.51 eV below the conduction-band bottom. No positive state was found to be stable in the gap (though the crossing (+1/0) lies only 0.34 eV inside the valence band).", "Counting from the valence-band top, the study from r²SCAN+rVV10's energies, in HSE06's gap of 1.5 eV, has (0/−1) at 0.23 eV; (−1/−2) at 0.93 eV; (−2/−3) at 1.40 eV. That puts (0/−1) 1.24 eV, (−1/−2) 0.55 eV and (−2/−3) 0.07 eV below HSE06's conduction-band bottom.", "At a charge of −2, with one unpaired electron and 74% of the atoms' spin on five Mo, it has 6 S at 2.53 to 2.56 Å, where Mo had 6 S at 2.39 Å. At a charge of −1, with two unpaired electrons and 81% of the atoms' spin on five Mo, it has 6 S at 2.56 Å, where Mo had 6 S at 2.39 Å. At a charge of 0, with one unpaired electron and 58% of the atoms' spin on two Mo, it has 6 S at 2.55 to 2.58 Å, where Mo had 6 S at 2.39 Å.", "The defect's own relaxation in DD-RSH-CAM gained 0.02 eV at +1, 0.02 eV at 0, 0.01 eV at −1, 0.00 eV at −2 and 0.00 eV at −3.", "At a charge of −2 the defect can capture a hole from the valence-band top, which frees 0.96 eV. The atoms then move, by 0.8 amu^½ Å in mass-weighted distance, and give 0.04 eV to phonons, so the emission peaks at 0.92 eV. They relax too little within the cell for the phonons' energy to be told from noise, but by a classical estimate the band is 0.11 eV wide at half its height at 300 K. As it came, that energy is 36 meV, for a Huang–Rhys factor of 1.1, which is only for information. The two states' parabolas cross 5.4 eV up, which is the classical barrier to capture without light. Any error in DD-RSH-CAM's gap passes into these energies. With so little relaxation the barrier can't be told from noise either. This hybrid's light wasn't checked against measurement.", "Not every starting structure settled in the search for a distortion that traps a hole at a charge of −3, so a lower state at a charge of −2 may have been missed.", "In r²SCAN another spin lay about as low at a charge of −1 and −2. The hybrid wasn't run with that spin, so such a charge may be more stable than it seems here.", "The functionals r²SCAN+rVV10, HSE06 and DD-RSH-CAM agree that this defect can turn negative (an acceptor level), but not on its charges: in r²SCAN+rVV10 it is stable at a charge of 0, −1, −2 and −3; in HSE06 and DD-RSH-CAM at 0, −1 and −2. A level counts here however deep it is, and needn't dope the crystal. Further charges may be stable in r²SCAN+rVV10. Of the levels that can be compared, (0/−1) differs most: r²SCAN+rVV10, HSE06 and DD-RSH-CAM put it 16%, 11% and 11% of the way up their gaps, and differ by 5% of the gap. These results aren't independent: each hybrid starts from r²SCAN+rVV10's structures and spins and tries no other charge, and r²SCAN+rVV10 takes HSE06's band edges.", "Across a series of dopants on Mo's site in this crystal, r²SCAN+rVV10, HSE06 and DD-RSH-CAM agree on the trend of the levels that all three give as values. Among 20 dopants, 224 pairs of those levels have the same charges and lie at least 5% of the gap apart in some functional, and all three put 224 of these pairs in the same order. That leaves out any level that one of them doesn't settle, on which they may agree less. On whether a dopant can turn positive, negative, both or neither anywhere in the gap, they agree for 19 of the 20 whose stable charges all three give.", "The remaining notes are on the crystal's structure and ground state.", "At its size, the gap in r²SCAN+rVV10 is typically 20 to 40% too narrow, by our tests, and can be under half the real one."]}, "run_times": {"this_property": ["Our DFT code, r²SCAN DFPT permittivity and Born charges with their ground state (6 atoms, 243 k-points, further k-points of its own for the field's response): 32 s on 4 vCPUs (Intel Xeon).", "Our DFT code, RPA@r²SCAN dielectric matrix at one q-point with its ground state (6 atoms, 9 k-points, 973 empty bands, 150 eV screening cutoff): 5 s on 16 vCPUs (AMD EPYC).", "Our DFT code, DD-RSH-CAM single point (6 atoms, 243 k-points): 16 s on 16 vCPUs (AMD EPYC).", "Our DFT code, DD-RSH-CAM's screened stand-in single point with band energies (6 atoms, 243 k-points, bands at 4 k-points): 43 s on 16 vCPUs (AMD EPYC).", "Our DFT code, r²SCAN single point, 2 runs (6 atoms): 4 s (98 k-points) and 9 s (432 k-points) on 4 vCPUs (Intel Xeon).", "Our DFT code, r²SCAN single point with band energies, 4 runs (6 atoms): from 7 s (98 k-points, bands at 8 k-points) to 11 s (98 k-points, bands at 79 k-points) on 4 vCPUs (Intel Xeon), summing to 34 s.", "Our DFT code, HSE06 single point with band energies (6 atoms, 243 k-points, bands at 4 k-points): 47 s on 16 vCPUs (Intel Xeon).", "Our DFT code, r²SCAN DFPT Γ-point phonons, permittivity and Born charges with their ground state (6 atoms, 243 k-points, further k-points of its own for the field's response): 12 s on 16 vCPUs (Intel Xeon).", "pydefect, finite-size charge corrections, 33 runs: 2 to 3 s each on 4 vCPUs (AMD EPYC), summing to 75 s.", "Its runs, timed or not, include those on the perfect crystal, and the semilocal search for the defect's structures."]}}